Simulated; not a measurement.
{"formula": "C24H36N2O4S2", "space_group": "P-1", "property": "relaxed structure and formation energy", "method": {"name": "r²SCAN+rVV10", "program": "dft", "known_error": "On molecular and organic crystals with hydrogen in our tests, none with a Hubbard U, it put 14 formation energies 0.1 eV per atom below their measured enthalpies, and made volumes 5% too small, on average. Its competing phases and elements may have used any of our builds. Put on one zero, their energies agreed within 0.13 meV per atom in nine of ten, but about one magnetic run in fifty ended in another state."}, "notes": ["The hull is built from a list of measured and predicted phases of these elements, in the same method. Most of those were relaxed by a learned potential and then loosely by DFT, which in a few left the potential's cell as it was.", "The formation energy leaves out zero-point energy, which matters with so much hydrogen.", "The cohesive energy is relative to free atoms, and not to free molecules.", "An organic compound can lie far above the hull and still keep, since its bonds change only over high barriers.", "The groups are judged by their atoms' distances, and leave out bonds to metals.", "A label such as C1 counts that element's sites, in the structure's order.", "The formation energy is relative to graphite, H₂ molecules, O₂ molecules, N₂ molecules and orthorhombic S₈.", "Our list of phases has no other structure of this formula, so none was compared.", "In a crystal of molecules, the gap in r²SCAN+rVV10 was typically 35 to 45% narrower than by G₀W₀ in our tests."], "caution": "Some of these results are doubtful; see the notes after them.", "values": {"formation_energy_eV_per_atom": -0.193, "energy_above_hull_meV_per_atom": 152, "cohesive_energy_eV_per_atom": 4.55, "band_gap_eV": 3.85, "gap_is_direct": false, "least_direct_gap_eV": 3.86, "density_g_per_cm3": 1.35, "volume_Å3_per_atom": 8.71, "magnetic_order": "none", "covalent_groups_of_non_metals_per_formula_unit": {"C24H36N2O4S2": 1}, "dimensions_of_bonding": 0, "is_polar": false, "nearest_neighbours_Å": {"C–H": 1.08, "C–C": 1.39, "O–S": 1.44, "C–N": 1.47}, "neighbours": {"C1": "3 C (2 at 1.40 and 1 at 1.50 Å)", "C2, C4, C6 and C7": "1 H at 1.08 to 1.09 Å and 2 C at 1.39 to 1.40 Å (C–C–C 119 to 121°)", "C3, C5 and C11": "3 H at 1.09 to 1.10 Å and 1 C at 1.50 to 1.53 Å", "C8": "1 H at 1.10 Å and 3 C (1 at 1.52 and 2 at 1.53 Å)", "C9 and C12": "2 H at 1.09 to 1.10 Å (107 to 109° apart), 1 N at 1.47 Å and 1 C at 1.53 Å (N–C–C 111 to 112°)", "C10": "2 C at 1.39 Å (121° apart) and 1 S at 1.76 Å", "H1, H2, H3, H4, H5, H6, H7, H8, H9, H10, H11, H12, H13, H14, H15, H16, H17 and H18": "1 C at 1.08 to 1.10 Å", "O1 and O2": "1 S at 1.44 Å", "N": "2 C at 1.47 Å (117° apart) and 1 S at 1.64 Å", "S": "2 O at 1.44 Å (121° apart), 1 N at 1.64 Å and 1 C at 1.76 Å"}, "lowest_mixture_of_other_formulas": [{"formula": "CH4", "space_group": "I-43m", "share_of_atoms": 0.368, "formation_energy_eV_per_atom": -0.258, "structure_is_from": "the Materials Project"}, {"formula": "C", "share_of_atoms": 0.279}, {"formula": "H2O", "space_group": "R-3", "share_of_atoms": 0.176, "formation_energy_eV_per_atom": -1.067, "structure_is_from": "the Materials Project"}, {"formula": "(NH4)2S", "space_group": "Fm-3m", "share_of_atoms": 0.121, "formation_energy_eV_per_atom": -0.377, "structure_is_from": "OQMD"}, {"formula": "(NH4)2S5", "space_group": "P2_1/c", "share_of_atoms": 0.055, "formation_energy_eV_per_atom": -0.3, "structure_is_from": "the Materials Project"}], "energy_above_that_mixture_meV_per_atom": 152}, "structure": {"cell": {"a": 5.056, "b": 9.71, "c": 12.455, "alpha": 96.56, "beta": 99.38, "gamma": 97.5}, "sites": [["C", "2i", -0.0724, 0.219, 0.031], ["C", "2i", -0.0011, 0.1594, 0.1265], ["C", "2i", 0.1171, 0.1842, 0.5414], ["C", "2i", 0.0955, 0.3371, 0.0132], ["C", "2i", 0.3254, 0.8421, 0.0497], ["C", "2i", 0.23, 0.2159, 0.2031], ["C", "2i", 0.3248, 0.3961, 0.0899], ["C", "2i", 0.4135, 0.2035, 0.5965], ["C", "2i", 0.4108, 0.4925, 0.4432], ["C", "2i", 0.3921, 0.3351, 0.1844], ["C", "2i", 0.4768, 0.075, 0.6501], ["C", "2i", 0.4859, 0.3332, 0.6838], ["H", "2i", -0.0133, 0.1509, 0.5985], ["H", "2i", 0.1307, 0.9321, 0.8585], ["H", "2i", 0.0747, 0.1042, 0.4693], ["H", "2i", 0.0583, 0.2805, 0.5148], ["H", "2i", 0.0449, 0.3848, 0.9392], ["H", "2i", 0.3707, 0.7733, 0.1112], ["H", "2i", 0.3056, 0.9441, 0.0924], ["H", "2i", 0.2488, 0.5562, 0.4461], ["H", "2i", 0.2849, 0.169, 0.2768], ["H", "2i", 0.2993, 0.6544, 0.2779], ["H", "2i", 0.3131, 0.384, 0.4178], ["H", "2i", 0.3139, 0.9109, 0.3058], ["H", "2i", 0.4988, 0.8582, 0.0079], ["H", "2i", 0.3436, 0.0541, 0.7093], ["H", "2i", 0.3616, 0.3199, 0.7469], ["H", "2i", 0.4438, 0.9812, 0.5892], ["H", "2i", 0.4527, 0.4892, 0.0772], ["H", "2i", 0.5415, 0.2179, 0.5342], ["O", "2i", 0.1309, 0.5134, 0.771], ["O", "2i", 0.2527, 0.6865, 0.646], ["N", "2i", 0.4295, 0.4613, 0.638], ["S", "2i", 0.3263, 0.5837, 0.7155]], "relaxed_in": "r²SCAN+rVV10", "before_relaxation": {"source": "a measured one from the Crystallography Open Database", "space_group": "P-1", "cell": {"a": 5.363, "b": 9.961, "c": 12.589, "alpha": 91.9, "beta": 98.24, "gamma": 97.19}, "sites": [["C", "2i", 0.0033, 0.2296, 0.059], ["C", "2i", 0.0739, 0.1769, 0.1566], ["C", "2i", 0.1118, 0.1891, 0.5752], ["C", "2i", 0.1456, 0.3451, 0.0345], ["C", "2i", 0.2293, 0.835, 0.017], ["C", "2i", 0.2824, 0.2361, 0.2274], ["C", "2i", 0.3522, 0.4072, 0.1044], ["C", "2i", 0.3899, 0.2011, 0.614], ["C", "2i", 0.4184, 0.4978, 0.4452], ["C", "2i", 0.4233, 0.352, 0.2017], ["C", "2i", 0.463, 0.0771, 0.6705], ["C", "2i", 0.4858, 0.3272, 0.6874], ["H", "2i", 0.0201, 0.175, 0.6348], ["H", "2i", 0.0214, 0.9007, 0.8244], ["H", "2i", 0.0636, 0.1138, 0.5236], ["H", "2i", 0.0727, 0.2709, 0.542], ["H", "2i", 0.1017, 0.3827, 0.9688], ["H", "2i", 0.1992, 0.8256, 0.0899], ["H", "2i", 0.2628, 0.9294, 0.0036], ["H", "2i", 0.2835, 0.5535, 0.4488], ["H", "2i", 0.3274, 0.1975, 0.2924], ["H", "2i", 0.3316, 0.6676, 0.2927], ["H", "2i", 0.3407, 0.4055, 0.4252], ["H", "2i", 0.3562, 0.9128, 0.3084], ["H", "2i", 0.3732, 0.7908, 0.0056], ["H", "2i", 0.3803, 0.0669, 0.7331], ["H", "2i", 0.4096, 0.3193, 0.7527], ["H", "2i", 0.4111, 0.9983, 0.6227], ["H", "2i", 0.4441, 0.4864, 0.0861], ["H", "2i", 0.4775, 0.2088, 0.5508], ["O", "2i", 0.1428, 0.4958, 0.7675], ["O", "2i", 0.2377, 0.6647, 0.6339], ["N", "2i", 0.4267, 0.4523, 0.6371], ["S", "2i", 0.319, 0.5667, 0.7071]]}}, "measured": ["The calculation began from the structure of COD 7018123 (Sarma and Mondal, Dalton transactions, 2012, doi:10.1039/c2dt11082b)."], "notes_on_the_results": {"notes": ["DFT reaches this structure both by itself and after a learned potential has taken the relaxation's first steps. No distortion of lower symmetry was looked for, except any that an order of spins or orbitals brings, so the crystal may be unstable against one.", "The crystal's relaxation moved far from the starting structure.", "Its volume ends 10% smaller than in the measured structure from which it began. The calculation leaves out thermal and zero-point expansion.", "The strongest bonds, judged by their lengths, form separate C₂₄H₃₆O₄N₂S₂ groups, and the shortest contact between those is H–H at 2.08 Å. Between atoms other than H it is C–O at 3.22 Å.", "No moments survive from a start with parallel spins.", "The band gap is indirect, from the zone-boundary point k = (−0.5, 0.5, 0.5) to Γ. The least direct gap lies at the zone-boundary point k = (0.5, 0, 0). Here k is in the reciprocal axes of the conventional cell."]}, "run_times": {"relaxation_and_ground_state": ["The learned potential PET-MAD, first guess at the structure, which DFT may not use (68 atoms): 50 s on 4 vCPUs (AMD EPYC).", "r²SCAN+rVV10 single point, 2 runs (68 atoms, 16 k-points, spin-polarised): 12 to 15 s each on 16 vCPUs (AMD EPYC).", "r²SCAN+rVV10 relaxation, 5 runs (68 atoms): from 9 s (12 k-points, 2 steps) to 50 s (16 k-points, 16 steps) on 16 vCPUs (AMD EPYC), summing to 2.2 min.", "r²SCAN+rVV10 single point with band energies, 2 runs (68 atoms, 20 k-points): 17 s (bands at 38 k-points) and 26 s (bands at 80 k-points) on 16 vCPUs (AMD EPYC).", "Together these used 57 vCPU-minutes."]}}